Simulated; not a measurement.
{"formula": "LaAlO3", "space_group": "Pm-3m", "property": "phonon spectrum", "method": {"name": "harmonic phonons by finite displacements in r²SCAN", "program": "Our DFT code for the forces and phonopy 4.13 for the interpolation, with our own scripts for the force constants and sums", "known_error": "In our tests of r²SCAN, 11 of 136 crystals with a measured structure had an imaginary mode, and in 7 crystals whose lowest mode was at 20i to 73i cm⁻¹, VASP's lay within 9 cm⁻¹ of it."}, "notes": ["The force constants are from frozen waves at 20 distinct wavevectors, on a superlattice that is at least 22 Å across.", "The LO–TO splitting is from Born charges and ε∞ found by perturbation theory in our DFT code with r²SCAN.", "The optical frequencies at Γ are without the shift of the longitudinal modes.", "The zone's boundary is listed only where a wave doubles the cell.", "The dispersion's lines are in the reciprocal axes of the conventional cell, and run from Γ up to the wave that doubles the primitive cell. A point with * is interpolated, which is least sure for the lowest branches, and can make a real mode imaginary. At ζ = 0 the longitudinal modes have their shift for that direction.", "A negative frequency is an imaginary one.", "The remaining notes are on the crystal's structure and ground state.", "A measured crystal that otherwise matches it is reported with a distortion to a lower symmetry, which the calculated one lacks.", "The gap in r²SCAN is typically 20 to 30% too narrow, by our tests."], "caution": "Some of these results are doubtful; see the notes after them.", "structure": {"cell": {"a": 3.787}, "sites": [["La", "1a", 0, 0, 0], ["Al", "1b", 0.5, 0.5, 0.5], ["O", "3c", 0, 0.5, 0.5]], "relaxed_in": "r²SCAN", "starting_structure": "a calculated one from the Materials Project"}, "values": {"has_imaginary_modes": true, "most_imaginary_frequency_cm-1": -106, "most_imaginary_at": "R", "highest_frequency_cm-1": 787, "optical_frequencies_at_gamma_cm-1": [157, 157, 157, 297, 297, 297, 427, 427, 427, 664, 664, 664], "highest_longitudinal_frequency_at_gamma_cm-1": 741, "frequencies_at_zone_boundary_cm-1": {"R": [-106, -106, -106, 138, 138, 138, 474, 474, 474, 481, 481, 502, 502, 502, 787], "M": [82, 92, 129, 129, 317, 317, 365, 373, 373, 490, 539, 539, 539, 643, 742], "X": [97, 97, 206, 234, 234, 345, 345, 355, 355, 416, 416, 635, 655, 655, 676]}, "dispersion_cm-1": {"(ζ, 0, 0)": {"ζ = 0": [0, 0, 0, 157, 157, 272, 297, 297, 297, 427, 427, 592, 664, 664, 741], "ζ = 1/8*": [51, 51, 80, 167, 167, 285, 304, 304, 307, 426, 426, 594, 663, 663, 736], "ζ = 1/4*": [82, 82, 146, 195, 195, 316, 320, 320, 329, 423, 423, 601, 660, 660, 720], "ζ = 3/8*": [94, 94, 191, 223, 223, 337, 337, 344, 348, 418, 418, 619, 656, 656, 695], "ζ = 1/2": [97, 97, 206, 234, 234, 345, 345, 355, 355, 416, 416, 635, 655, 655, 676]}, "(ζ, ζ, 0)": {"ζ = 0": [0, 0, 0, 157, 157, 272, 297, 297, 297, 427, 427, 592, 664, 664, 741], "ζ = 1/8*": [61, 68, 111, 171, 179, 281, 291, 310, 332, 425, 441, 594, 645, 661, 742], "ζ = 1/4*": [91, 104, 156, 189, 245, 278, 310, 338, 402, 418, 481, 593, 594, 655, 743], "ζ = 3/8*": [93, 123, 143, 148, 295, 316, 323, 364, 401, 477, 520, 527, 577, 647, 743], "ζ = 1/2": [82, 92, 129, 129, 317, 317, 365, 373, 373, 490, 539, 539, 539, 643, 742]}, "(ζ, ζ, ζ)": {"ζ = 0": [0, 0, 0, 157, 157, 272, 297, 297, 297, 427, 427, 592, 664, 664, 741], "ζ = 1/8*": [73, 73, 131, 177, 177, 276, 285, 336, 336, 440, 440, 593, 644, 644, 749], "ζ = 1/4*": [112, 112, 142, 193, 193, 211, 370, 399, 399, 472, 472, 574, 588, 588, 768], "ζ = 3/8*": [82, 118, 118, 131, 131, 132, 450, 450, 450, 494, 494, 518, 518, 530, 783], "ζ = 1/2": [-106, -106, -106, 138, 138, 138, 474, 474, 474, 481, 481, 502, 502, 502, 787]}}, "density_of_states": {"bin_width_cm-1": 40, "percent_of_modes": [0, 1, 11, 9, 6, 5, 5, 5, 5, 5, 9, 7, 6, 4, 7, 5, 3, 0, 4, 2], "percent_imaginary": 0.4}, "mean_frequency_cm-1": null, "zero_point_energy_meV_per_atom": null, "vibrational_entropy_J_per_K_mol_atoms": null, "isochoric_heat_capacity_J_per_K_mol_atoms": null}, "ground_state": {"method": "r²SCAN", "program": "our DFT code", "energy_above_hull_meV_per_atom": 0, "magnetic_order": "none"}, "notes_on_the_results": {"notes": ["There are imaginary modes at 2 of the 20 wavevectors that were calculated. The lowest calculated mode is 106i cm⁻¹ at R. It has 100% of its kinetic energy on O. O moves furthest. So the crystal would distort at 0 K, unless zero-point motion prevents it. Heat can make such a structure stable, which harmonic phonons can't show.", "The sums over the modes don't count as values, since they need every mode to be real. With every imaginary mode, which is 0.4% of all, taken as a real one of the same size, the sums over the zone give a mean frequency of 373 cm⁻¹, a zero-point energy of 69.4 meV per atom, and at 298 K an entropy of 18.6 and a heat capacity of 18.7 J/(K·mol of atoms). The lowest gap in the spectrum runs from 664 to 676 cm⁻¹."]}, "run_times": {"this_property": ["Our DFT code, r²SCAN single point, 24 runs: from 2 s (5 atoms, 6×6×6 k-mesh) to 26 s (15 atoms, 72 k-points) on 4 vCPUs, summing to 4.7 min.", "Our DFT code, r²SCAN single point, 43 runs (30 atoms, 36 k-points): 8 to 21 s each on 16 vCPUs, summing to 8.0 min.", "Our DFT code, r²SCAN DFPT permittivity and Born charges with their ground state (5 atoms, 256 k-points): 8 s on 4 vCPUs (AMD EPYC).", "phonopy, phonon spectrum and thermal properties from given force constants (5 atoms): 8 s on 4 vCPUs (AMD EPYC).", "phonopy, phonon density of states from given force constants (5 atoms): 7 s on 4 vCPUs (AMD EPYC).", "phonopy, phonon dispersion from given force constants (5 atoms): 8 s on 4 vCPUs (AMD EPYC).", "Together these used 2.5 vCPU-hours."]}}